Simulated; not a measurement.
{"formula": "Ho6Ni2Sn", "space_group": "Immm", "property": "electric field gradients and quadrupole couplings", "method": {"name": "r²SCAN", "program": "our DFT code", "known_error": "In our tests on 74 crystals, 83 quadrupole couplings of various elements lay typically 10% from the measured ones, and within 25% four times in five, though small ones can be far off."}, "notes": ["The gradients are for atoms at rest. Vzz is the tensor's principal value of largest size. A coupling is the size of eQVzz/h, for the isotope's tabulated quadrupole moment Q (Stone, IAEA, INDC(NDS)-0833, 2021). A site's number counts its element's sites in the structure's order.", "Spin–orbit coupling is left out, which can move the gradients at and beside Sn. In our tests it moved some heavy elements' by next to nothing, and Bi's in Bi₂Se₃ by over half.", "In our tests on five metals of lanthanides with 4f in the core, each relaxed in both codes, our DFT code's and VASP's gradients at atoms other than the lanthanide and Pt differed by up to a quarter, and small ones and their asymmetries by more.", "Any hyperfine field from the 4f moments of Ho is left out.", "The remaining notes are on the crystal's structure and ground state.", "Ho is calculated as trivalent, with its 4f electrons held in the core, so their moment and levels are left out. Its PAW file is pslibrary's, regenerated with an added f projector that was set by agreement with VASP.", "The ground state's values with spin–orbit coupling are our DFT code's without it, plus the changes that VASP finds in r²SCAN, since our DFT code can't add it with our PAW files that hold 4f electrons in the core."], "caution": "Some of these results are doubtful; see the notes after them.", "structure": {"cell": {"a": 9.222, "b": 9.633, "c": 10.031}, "sites": [["Ho", "8l", 0, 0.2939, 0.2296], ["Ho", "8m", 0.191, 0, 0.1737], ["Ho", "8n", 0.2949, 0.3189, 0], ["Ni", "4g", 0, 0.1464, 0], ["Ni", "4i", 0, 0, 0.3748], ["Sn", "2b", 0, 0.5, 0.5], ["Sn", "2d", 0.5, 0, 0.5]], "relaxed_in": "r²SCAN", "starting_structure": "a calculated one from the Materials Project"}, "values": {"sites": {"Ho1": {"Vzz_1e21_V_per_m2": null}, "Ho2": {"Vzz_1e21_V_per_m2": null}, "Ho3": {"Vzz_1e21_V_per_m2": null}, "Ni1": {"Vzz_1e21_V_per_m2": 6.62, "asymmetry": 0.88, "Vzz_axis": "along c", "isotope": "61Ni", "quadrupole_coupling_size_MHz": 25.9, "highest_NQR_line_MHz": 14.5}, "Ni2": {"Vzz_1e21_V_per_m2": -6.39, "asymmetry": 0.89, "Vzz_axis": "along b", "isotope": "61Ni", "quadrupole_coupling_size_MHz": 25.0, "highest_NQR_line_MHz": 14.1}, "Sn1": {"Vzz_1e21_V_per_m2": 5.41, "asymmetry": 0.46}, "Sn2": {"Vzz_1e21_V_per_m2": 4.91, "asymmetry": 0.69}}}, "ground_state": {"method": "r²SCAN", "program": "our DFT code", "energy_above_hull_meV_per_atom": 34, "magnetic_order_without_4f_moments": "none"}, "notes_on_the_results": {"notes": ["In 10²¹ V/m², Vzz comes out as −9.37 (asymmetry 0.76) at Ho1, −1.81 (asymmetry 0.07) at Ho2 and −18.6 (asymmetry 0.43) at Ho3. That isn't given as a value, since the 4f electrons are frozen as a round shell, which leaves out their own gradient.", "By Löwdin's projections, Ni1's d orbitals hold 8.85 electrons, and dxy + dx²−y² − (dxz + dyz)/2 − dz² is +0.03, with z along the axis of Vzz; Ni2's d orbitals hold 8.86 electrons, and dxy + dx²−y² − (dxz + dyz)/2 − dz² is −0.01, with z along the axis of Vzz. These counts move charge from anions to cations, so they compare only between sites with like neighbours, and to about 0.03 electron. A positive imbalance makes Vzz more positive, but uneven p orbitals, which aren't counted, often outweigh it.", "The gradient at Ni1 and Ni2 is less sure than the known error says. In our repeats of gradients over 0.3 × 10²¹ V/m² that passed our other checks, our DFT code's and VASP's sizes differed by over a quarter at 17 of 48 sites of Ni and 12 of 44 of Ir, against 4% of all others.", "At Sn1 and Sn2, a coarser mesh of k-points may change the gradient by up to a quarter, or by 0.04 × 10²¹ V/m² where it is small.", "Where the asymmetry is near 1, Vzz's sign and axis say little."]}, "run_times": {"this_property": ["Our DFT code, r²SCAN single point with electric field gradients, 2 runs (18 atoms): 30 s (6×6×6 k-mesh) and 58 s (500 k-points) on 16 vCPUs (AMD EPYC).", "Our DFT code, r²SCAN single point (18 atoms, 6×6×6 k-mesh): 38 s on 16 vCPUs (AMD EPYC).", "Together these used 34 vCPU-minutes."]}}